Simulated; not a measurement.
{"formula": "K3CaF6", "space_group": "P2_1/c", "property": "magnetic ground state among collinear orders", "method": {"name": "r²SCAN", "program": "dft", "known_error": "On oxides and halides that come out as metals without a U in our tests, it told rightly whether a magnet has a net moment or is an antiferromagnet in 25 of 44, and gave moments to 32 of 38 that have no magnetic order. Its competing phases and elements may have used any of our builds. Put on one zero, their energies agreed within 0.13 meV per atom in nine of ten, but about one magnetic run in fifty ended in another state."}, "notes": ["The moments are spins alone, and a site's is that within a sphere whose radius is about 0.4 of its atom's shortest bond.", "A label such as F1 counts that element's sites, in the structure's order.", "r²SCAN can give a metal moments that are too large, or that the real one lacks, and can choose the wrong order."], "caution": "Some of these results are doubtful; see the notes after them.", "structure": {"cell": {"a": 6.481, "b": 6.669, "c": 10.624, "beta": 126.46}, "sites": [["K", "2a", 0, 0, 0], ["K", "4e", 0.2686, 0.0556, 0.7503], ["Ca", "2d", 0.5, 0, 0.5], ["F", "4e", 0.1291, 0.0835, 0.2761], ["F", "4e", 0.3069, 0.698, 0.0733], ["F", "4e", 0.3939, 0.2329, 0.0821]], "relaxed_in": "r²SCAN", "starting_structure": "a calculated one from the Alexandria database"}, "values": {"magnetic_order": "ferromagnetic", "kind_of_order_is_decided_in_this_method": false, "net_moment_μB_per_formula_unit": 1.0, "magnetisation_T": 0.063, "site_moments_μB": {"F1": 0.14, "F2": 0.15, "F3": 0.2}, "spin_polarisation_at_fermi_level_percent": -100, "whole_band_gap_of_the_insulating_spin_eV": 7.73, "list_of_orders": [{"order": "parallel spins", "energy_meV_per_magnetic_atom": 0}, {"order": "spins opposed in all of the F2–F3 pairs at 3.14 Å, all at 3.24 Å and all at 3.83 Å", "energy_meV_per_magnetic_atom": 0.9}, {"order": "spins opposed in all of the F2–F3 pairs at 3.14 Å, none at 3.24 Å and all at 3.83 Å", "energy_meV_per_magnetic_atom": 1.4}, {"order": "spins opposed in none of the F2–F3 pairs at 3.14 Å, all at 3.24 Å and none at 3.83 Å", "energy_meV_per_magnetic_atom": 1.5}]}, "ground_state": {"method": "r²SCAN", "program": "dft", "energy_above_hull_meV_per_atom": 93}, "notes_on_the_results": {"notes": ["By their coarse meshes of k-points, the list's energies can be several meV off.", "The polarisation is averaged over about 0.1 eV, and is negative since it favours the minority spin.", "The magnetic order is undecided, since the lowest states are too close to rank with confidence. One of them has opposed spins and no net moment, and the values are for another.", "This is the lowest state found from 53 collinear starts. The list's distances and energies, per F, are from rougher runs with fewer k-points, on the structure relaxed from parallel spins. With the full k-points, and relaxed only where that promised a gain, the best other state lies 0.9 meV per F higher. The list leaves out further states, from +1.7 up.", "It is a half-metal, with its gap in the majority spin. The crystal's carriers and moments are those of holes in its anions' p bands. A functional without exact exchange spreads such holes too far, and so can a hybrid on the same symmetric structure. A real crystal would probably trap them, on single anions or in bonds between two, and not be a magnetic metal."]}}